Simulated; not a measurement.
{"formula": "Na3AuCl6", "space_group": "P2_1/c", "property": "Bader charges", "method": {"name": "r²SCAN+rVV10, with Bader's analysis of the density", "program": "our DFT code", "known_error": "In our tests on over 100 crystals, our DFT code's and VASP's mean charges of an element differed by 0.01 e in the median, and by about 0.3 e at most, in perchlorates, where our DFT code's match a calculation with all the electrons."}, "notes": ["Sites are numbered by element in the order of the structure's list, and are given only where an element's atoms differ by 0.05 e or more.", "A Bader charge is not an oxidation state: in a salt it's usually smaller, and in an alloy it also counts how the atoms share the space.", "Our own script averages the atoms' charges, and gives any maximum of the density on a bond between two like atoms of a non-metal or metalloid to those atoms.", "The values leave out spin–orbit coupling.", "The remaining notes are on the crystal's structure and ground state.", "In our tests on compounds of Rh, Ir, Pd, Pt or Au with oxygen or a halogen, the gap in r²SCAN+rVV10 was typically 30 to 50% narrower than HSE06's, which may itself be too wide."], "structure": {"cell": {"a": 4.265, "b": 7.908, "c": 14.461, "beta": 101.63}, "sites": [["Na", "2a", 0, 0, 0], ["Na", "4e", 0.3626, 0.2196, 0.7439], ["Au", "2d", 0.5, 0, 0.5], ["Cl", "4e", 0.0907, 0.5313, 0.6917], ["Cl", "4e", 0.2295, 0.567, 0.1177], ["Cl", "4e", 0.4584, 0.7247, 0.446]], "relaxed_in": "r²SCAN+rVV10", "starting_structure": "a calculated one from the Alexandria database"}, "values": {"mean_charges_e": {"Na": 0.89, "Au": 0.85, "Cl": -0.59}, "charges_of_unlike_sites_e": {"Cl1": -0.83, "Cl2": -0.45, "Cl3": -0.48}, "mean_basin_volumes_Å3": {"Na": 9.8, "Au": 19.3, "Cl": 31.7}}, "ground_state": {"method": "r²SCAN+rVV10", "program": "our DFT code", "energy_above_hull_meV_per_atom": 44, "magnetic_order": "none"}, "run_times": {"this_property": ["Our DFT code, r²SCAN+rVV10 single point with Bader charges (20 atoms, 84 k-points): 16 s on 16 vCPUs (Intel Xeon)."]}}